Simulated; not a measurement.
{"formula": "La3CrSe6", "space_group": "Pnnm", "property": "refractive index and optical absorption", "method": {"name": "r²SCAN+rVV10 by independent particles, moved to HSE06's gap, without excitons, local fields, phonons or spin–orbit coupling", "program": "dft", "known_error": "We have no test on magnets, and in our tests on 54 other crystals with direct gaps over 1.2 eV, it missed the refractive index measured below the gap by 3% on average."}, "notes": ["In a magnet one shift for all transitions is crude, and those within an ion's own shell, which colour many such crystals, are missing. r²SCAN+rVV10 misplaces the f levels of La, so the transitions from or to them are unreliable.", "HSE06 can open a false gap in a magnetic chalcogenide, pnictide or intermetallic compound of V, Cr, Fe, Co or Ni that is really a metal, or make a real gap far too wide: in one of our tests three times the measured one.", "The onsets share the error of HSE06's gap. In our tests on 44 magnetic insulators of 3d metals, HSE06 missed the measured gap, mostly an edge of absorption, by 0.7 eV on average, and was usually too wide.", "The remaining notes are on the crystal's structure and ground state.", "Without a U, the gap in r²SCAN+rVV10 of a compound with moments on an open d shell can be several times too narrow.", "r²SCAN+rVV10 can choose the wrong magnetic order, or give one to a crystal that really has none."], "caution": "The crystal's structure or ground state is in some doubt; see the notes after the results.", "structure": {"cell": {"a": 14.417, "b": 17.069, "c": 4.114}, "sites": [["La", "4g", 0.2383, 0.0939, 0], ["La", "4g", 0.324, 0.851, 0], ["La", "4g", 0.4437, 0.283, 0], ["Cr", "2a", 0, 0, 0], ["Cr", "2c", 0, 0.5, 0], ["Se", "4g", 0.0971, 0.2431, 0], ["Se", "4g", 0.1269, 0.9013, 0], ["Se", "4g", 0.1752, 0.4797, 0], ["Se", "4g", 0.1907, 0.7092, 0], ["Se", "4g", 0.4231, 0.5725, 0], ["Se", "4g", 0.4739, 0.0955, 0]], "relaxed_in": "r²SCAN+rVV10", "starting_structure": "a guess, made by putting other elements into another crystal's structure, and relaxing or resizing it with learned potentials"}, "values": {"refractive_index_at_long_wavelengths": 3.01, "electronic_permittivity": 9.05, "refractive_index_at_589_nm": 3.42, "refractive_index_at_589_nm_by_polarisation": {"along a": 3.41, "along b": 3.4, "along c": 3.47}, "birefringence_at_long_wavelengths": 0.097, "birefringence_at_589_nm": 0.068, "abbe_number": null, "onset_of_direct_absorption_at_1_per_μm_eV": 1.29, "onset_above_band_gap_eV": 0.65, "onset_of_direct_absorption_at_10_per_μm_eV": 2.13, "direct_absorption_at_589_nm_per_μm": 9.7, "efficiency_of_an_ideal_solar_cell_0.5_μm_thick_by_direct_absorption_percent": 12.0}, "ground_state": {"method": "r²SCAN+rVV10", "program": "dft", "energy_above_hull_meV_per_atom": 14, "magnetic_order": "ferromagnetic", "kind_of_order_is_decided_in_this_method": false}, "notes_on_the_results": {"notes": ["Every transition is moved up by 0.32 eV, which makes the least direct gap 0.78 eV, as in HSE06. The band gap in HSE06 is 0.64 eV, and without a phonon or the flip of a spin nothing is absorbed between the two.", "The transition across r²SCAN+rVV10's least direct gap, at Γ, is forbidden or nearly so: its Kane energy 2|p|²/m is under 0.01 eV. The first transition at that point whose mean Kane energy is 1 eV or more lies 1.18 eV higher.", "Direct absorption that is under 1 per μm, but can still matter in a thick piece, begins at the least direct gap of 0.78 eV.", "Some polarisation reaches 1 per μm at 1.22 eV, and at 1.43 eV all of them do, a spread of 0.22 eV. By axis, it is first reached at 1.43 eV along a, 1.40 eV along b and 1.22 eV along c.", "Up to 8 eV, the mean ε₂, smoothed by 0.1 eV, has a peak of 10 at 5.3 eV.", "Light of 589 nm lies above the direct gap, so the index there is the real part of a complex one, which we haven't tested and which can change fast with the wavelength. The mean index doesn't rise from 656 nm to 486, where it is 3.41 and 3.32, so it has no Abbe number.", "Sunlight (AM1.5G) offers 61.1 mA/cm² above the band gap of 0.64 eV, of which a film 500 nm thick on a mirror, with no reflection at its front, absorbs 36.8 by direct transitions. With only the radiative loss of a perfect absorber with that gap, a film's efficiency would be 12.0%.", "The remaining notes are on the crystal's structure and ground state.", "The magnetic order is undecided, since the lowest states are too close to rank with confidence.", "The gap depends on the order: in r²SCAN+rVV10 and on the same k-points, another state, with opposed spins and no net moment, has a gap that is 0.09 eV wider."]}, "run_times": {"this_property": ["HSE06 single point with band energies, 2 runs (40 atoms, 4 k-points, bands at 4 k-points, spin-polarised): 2.2 to 2.3 min each on 32 vCPUs (AMD EPYC).", "PBEsol+U single point, 6 runs (40 atoms, 4 k-points, spin-polarised): 25 to 82 s each on 4 vCPUs, summing to 4.9 min.", "PBEsol+U search for the lowest filling of the orbitals (40 atoms, 4 k-points, spin-polarised, light settings): 9.5 min on 4 vCPUs (Intel Xeon).", "r²SCAN+rVV10 single point with independent-particle optics (40 atoms, 60 k-points, 30-point k-mesh for the optics, 639 bands, k·p interpolation between the k-points, spin-polarised): 4.8 min on 16 vCPUs (AMD EPYC).", "r²SCAN+rVV10 single point with independent-particle optics (40 atoms, 60 k-points, 1 k-point for the optics, 214 empty bands, spin-polarised): 4.3 min on 16 vCPUs (AMD EPYC).", "Together these used 5.8 vCPU-hours."]}}